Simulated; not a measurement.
{"formula": "Ba4TiP4", "space_group": "P4_2/nmc", "property": "electric field gradients and quadrupole couplings", "method": {"name": "r²SCAN+rVV10", "program": "dft", "known_error": "In our tests on 74 crystals, 83 quadrupole couplings of various elements lay typically 10% from the measured ones, and within 25% four times in five, though small ones can be far off."}, "notes": ["The gradients are for atoms at rest. Vzz is the tensor's principal value of largest size. A coupling is the size of eQVzz/h, for the isotope's tabulated quadrupole moment Q (Stone, IAEA, INDC(NDS)-0833, 2021)."], "caution": "Some of these results are doubtful; see the notes after them.", "structure": {"origin_choice": 2, "cell": {"a": 9.15, "c": 6.826}, "sites": [["Ba", "8g", 0.25, 0.0245, 0.5806], ["Ti", "2a", 0.75, 0.25, 0.75], ["P", "8g", 0.25, 0.5318, 0.0547]], "relaxed_in": "r²SCAN+rVV10", "starting_structure": "a calculated one from the Alexandria database"}, "values": {"sites": {"Ba": {"Vzz_1e21_V_per_m2": 4.68, "asymmetry": 0.64, "isotope": "137Ba", "quadrupole_coupling_size_MHz": 26.7, "highest_NQR_line_MHz": 14.2}, "Ti": {"Vzz_1e21_V_per_m2": 0.98, "asymmetry": 0.0, "Vzz_axis": "along c", "isotope": "49Ti", "quadrupole_coupling_size_MHz": 5.88, "highest_NQR_line_MHz": 1.26}, "P": {"Vzz_1e21_V_per_m2": -1.83, "asymmetry": 0.92}}}, "ground_state": {"method": "r²SCAN+rVV10", "program": "dft", "energy_above_hull_meV_per_atom": 25, "magnetic_order": "none"}, "notes_on_the_results": {"notes": ["Where the asymmetry is near 1, Vzz's sign and axis say little.", "The remaining notes are on the crystal's structure and ground state.", "The crystal lies 25 meV per atom above another structure of this formula, a measured one (COD 1536172) in space group P-43n.", "At its size, the gap in r²SCAN+rVV10 is typically 20 to 40% too narrow, by our tests, and can be under half the real one."]}, "run_times": {"this_property": ["r²SCAN+rVV10 single point with electric field gradients (18 atoms, 72 k-points): 34 s on 4 vCPUs (AMD EPYC)."]}}